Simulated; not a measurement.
{"material": "amorphous Al₀.₅Si₀.₅O₀.₇N₀.₇ on GaN", "family": "amorphous insulators on GaN and silicon carbide", "design": {"channel": "GaN", "host": "Al", "guest": "Si", "share": 0.5, "nitrogen": 0.5}, "what": "one cell of amorphous Al₀.₅Si₀.₅O₀.₇N₀.₇", "formula": "Al26N36O37Si26", "method": "Quenched from the melt with the learned potential PET-MAD, which also gave the vibrations, and relaxed with its cell in r²SCAN (our DFT code). The gap with vibrations is from one snapshot, so its difference from the gap at rest is noisy. A gap is at Γ. It passes over one filled level for every 20 anions, and up to as many empty ones that are spread over fewer than ten atoms. The optical permittivity is from r²SCAN in VASP.", "check_against_measurements": {"summary": "Barriers for holes were compared with 18 photoemission values from three groups, mostly of simple oxides on GaN. A change of insulator within one group's values was 0.63 eV off, against 1.03 eV for predicting no change, but among the metal oxides alone it was hardly better than predicting no change. Barriers for electrons failed the same check (1.6 eV off, no better than no change), and oxynitrides, the interface's own dipole and the other properties are unchecked.", "properties": {"barrier for holes": {"bar": "missed, with an error in a change of 0.63 eV, where 0.5 was allowed and predicting no change gives 1.03", "least_change_taken_as_resolved": "0.65 eV"}}, "failed": {"barrier for electrons": "an error in a change of 1.63 eV, against a bar of 0.50 and 1.60 for predicting no change"}}, "known_limit": "Against 12 measured cases on GaN and SiC, ten of this method's conduction edges were within about 0.8 eV, as often high as low. MgO's was about 3 eV too low, and that of an oxide of Al and Ti 1.5 eV too high. So a change in the barrier for electrons between insulators was no better than predicting none.", "caveats": ["By our own rule, a cell is partly crystallised if its cations' strongest Bragg peak is over half a perfect crystal's. Glassy ones have 0.15 to 0.4 of it, and some lie between.", "The hybrid's gaps of these glasses can miss those of real films by about 2 eV either way. Silica's is 9.9 eV against a measured 8.9 (Afanas'ev and Stesmans, 2000), and MgO's barriers on GaN are 2.3 eV for holes and 0.1 for electrons, against a measured 1.2 and 2.8 (Supardan and colleagues, 2019)."], "quench_ps": 14.1, "partly_crystallised": false, "density_g_cm3": 2.507, "optical_permittivity_zz": 2.935, "gap_ev": {"r2scan": 3.648, "hse06": 4.57, "dielectric_dependent_pbe0": 6.102, "dielectric_dependent_pbe0_with_vibrations": 5.907}, "cations": {"Al": {"anions_around": 4.038, "median_bond_angstrom": 1.855}, "Si": {"anions_around": 3.962, "median_bond_angstrom": 1.699}}, "largest_force_left_ev_angstrom": 0.028, "structure_from_learned_potential": {"lattice_angstrom": [[11.864, 0.0, 0.0], [0.0, 11.864, 0.0], [0.0, 0.0, 11.864]], "sites_fractional": [["Si", 0.6185, 0.5045, 0.8189], ["O", 0.4115, 0.4987, 0.5468], ["Si", 0.1334, 0.8457, 0.9621], ["O", 0.9572, 0.5201, 0.9596], ["Si", 0.1915, 0.5217, 0.2617], ["N", 0.8993, 0.3413, 0.3742], ["N", 0.9203, 0.3402, 0.8275], ["Al", 0.8103, 0.4119, 0.7488], ["Al", 0.7458, 0.2276, 0.099], ["O", 0.9081, 0.7714, 0.521], ["N", 0.8347, 0.1233, 0.7699], ["O", 0.5583, 0.9556, 0.2961], ["Si", 0.0049, 0.3592, 0.2662], ["Al", 0.8607, 0.4655, 0.059], ["N", 0.4887, 0.2542, 0.8962], ["Al", 0.1853, 0.3284, 0.0895], ["O", 0.1805, 0.8421, 0.0898], ["Si", 0.8282, 0.4631, 0.3027], ["O", 0.7078, 0.5867, 0.5223], ["Al", 0.8469, 0.6471, 0.4662], ["N", 0.7918, 0.3574, 0.6088], ["O", 0.3279, 0.6359, 0.6975], ["N", 0.6346, 0.7273, 0.2147], ["Al", 0.083, 0.6493, 0.7965], ["N", 0.6629, 0.3672, 0.8046], ["O", 0.1091, 0.4313, 0.3355], ["Al", 0.8473, 0.1784, 0.351], ["O", 0.1304, 0.365, 0.9502], ["N", 0.5103, 0.1366, 0.1522], ["O", 0.3411, 0.0202, 0.4554], ["N", 0.6872, 0.4318, 0.3125], ["Al", 0.6408, 0.3225, 0.6285], ["Si", 0.8652, 0.2229, 0.8924], ["O", 0.3608, 0.1886, 0.3125], ["O", 0.5417, 0.5888, 0.3892], ["N", 0.9244, 0.45, 0.1961], ["Al", 0.2114, 0.9649, 0.1634], ["Si", 0.3829, 0.4702, 0.2045], ["O", 0.5485, 0.9302, 0.0655], ["N", 0.8681, 0.1684, 0.512], ["Al", 0.2271, 0.3724, 0.8189], ["O", 0.39, 0.065, 0.9592], ["Si", 0.523, 0.6539, 0.2696], ["Si", 0.8174, 0.11, 0.6309], ["N", 0.2766, 0.2201, 0.8463], ["O", 0.1444, 0.7278, 0.8999], ["Si", 0.4075, 0.227, 0.1908], ["N", 0.3597, 0.4035, 0.7455], ["Si", 0.5824, 0.0913, 0.573], ["O", 0.7629, 0.9476, 0.986], ["Al", 0.0734, 0.4946, 0.6162], ["O", 0.3392, 0.0653, 0.7091], ["Al", 0.0426, 0.0326, 0.9691], ["Al", 0.4864, 0.9798, 0.423], ["O", 0.4599, 0.3542, 0.2173], ["N", 0.5457, 0.5579, 0.706], ["O", 0.8505, 0.3159, 0.033], ["O", 0.3582, 0.9672, 0.1566], ["N", 0.5113, 0.9532, 0.5778], ["N", 0.7491, 0.5651, 0.7664], ["N", 0.085, 0.265, 0.1951], ["Si", 0.4513, 0.0273, 0.0797], ["Al", 0.6369, 0.8609, 0.9483], ["O", 0.7791, 0.7584, 0.9072], ["O", 0.2022, 0.4718, 0.5251], ["N", 0.4986, 0.5509, 0.1649], ["Al", 0.6193, 0.4395, 0.1711], ["Si", 0.767, 0.6667, 0.198], ["N", 0.9386, 0.7076, 0.7519], ["N", 0.3141, 0.2411, 0.0828], ["N", 0.1638, 0.9713, 0.8946], ["Si", 0.4059, 0.5221, 0.682], ["Si", 0.8009, 0.7053, 0.784], ["O", 0.0966, 0.0542, 0.1065], ["Al", 0.5918, 0.6183, 0.0437], ["Al", 0.5306, 0.8469, 0.1963], ["Al", 0.2923, 0.704, 0.3257], ["N", 0.7216, 0.1804, 0.9443], ["O", 0.5682, 0.1109, 0.4303], ["O", 0.9564, 0.1061, 0.2885], ["N", 0.5409, 0.204, 0.6488], ["Si", 0.3112, 0.5432, 0.4719], ["N", 0.1027, 0.487, 0.7773], ["N", 0.1793, 0.049, 0.2929], ["Al", 0.2674, 0.0617, 0.835], ["Si", 0.2547, 0.7197, 0.612], ["O", 0.9529, 0.1405, 0.9549], ["Al", 0.6071, 0.103, 0.2748], ["Si", 0.6622, 0.6232, 0.6524], ["O", 0.5878, 0.3969, 0.5142], ["N", 0.0299, 0.3526, 0.5688], ["O", 0.8467, 0.7574, 0.135], ["Si", 0.9013, 0.3114, 0.5284], ["N", 0.8262, 0.6099, 0.3228], ["N", 0.6997, 0.7577, 0.6841], ["N", 0.7085, 0.0255, 0.6036], ["O", 0.9923, 0.8853, 0.9797], ["N", 0.3241, 0.5211, 0.3304], ["O", 0.2069, 0.2118, 0.4585], ["O", 0.5637, 0.5184, 0.9386], ["N", 0.7304, 0.5517, 0.1049], ["Al", 0.4222, 0.2522, 0.7492], ["Al", 0.8582, 0.8332, 0.0121], ["Al", 0.1448, 0.3411, 0.4732], ["N", 0.7367, 0.1717, 0.2426], ["Si", 0.6212, 0.2872, 0.9237], ["N", 0.4222, 0.7565, 0.2678], ["O", 0.5644, 0.7408, 0.9752], ["O", 0.1635, 0.6537, 0.2662], ["O", 0.2783, 0.8502, 0.6339], ["N", 0.1196, 0.6789, 0.6421], ["N", 0.2497, 0.4597, 0.1455], ["O", 0.9497, 0.5747, 0.5591], ["Al", 0.6385, 0.9023, 0.6706], ["Al", 0.357, 0.9669, 0.6066], ["N", 0.2869, 0.6833, 0.4773], ["Si", 0.0199, 0.4263, 0.8825], ["Al", 0.7371, 0.0446, 0.8688], ["Si", 0.9814, 0.7058, 0.6155], ["Si", 0.0735, 0.1239, 0.2269], ["Si", 0.3698, 0.2098, 0.9558], ["Si", 0.6286, 0.4909, 0.4305], ["Si", 0.2654, 0.1168, 0.3808], ["O", 0.634, 0.3337, 0.0621], ["O", 0.6315, 0.9444, 0.8188]]}, "structure_after_r2scan": {"lattice_angstrom": [[11.969, 0.132, 0.105], [0.132, 11.948, 0.253], [0.105, 0.253, 11.715]], "sites_fractional": [["Si", 0.6159, 0.5072, 0.8187], ["O", 0.41, 0.5012, 0.5497], ["Si", 0.1334, 0.8451, 0.9641], ["O", 0.9569, 0.5168, 0.9532], ["Si", 0.1948, 0.5168, 0.2594], ["N", 0.9012, 0.341, 0.3708], ["N", 0.9154, 0.3388, 0.8303], ["Al", 0.8079, 0.4149, 0.7467], ["Al", 0.753, 0.2302, 0.1021], ["O", 0.9052, 0.7705, 0.5163], ["N", 0.8354, 0.1143, 0.7645], ["O", 0.557, 0.9511, 0.3025], ["Si", 0.0086, 0.3636, 0.2648], ["Al", 0.8663, 0.4725, 0.0662], ["N", 0.4955, 0.2504, 0.8997], ["Al", 0.1898, 0.329, 0.0903], ["O", 0.1821, 0.843, 0.0929], ["Si", 0.8332, 0.4679, 0.3023], ["O", 0.708, 0.5933, 0.5236], ["Al", 0.8465, 0.6489, 0.4649], ["N", 0.7938, 0.3539, 0.6094], ["O", 0.3234, 0.638, 0.6966], ["N", 0.628, 0.7261, 0.2088], ["Al", 0.0781, 0.6485, 0.7988], ["N", 0.6598, 0.3704, 0.8012], ["O", 0.1146, 0.425, 0.3367], ["Al", 0.8472, 0.1792, 0.3481], ["O", 0.1302, 0.3595, 0.9501], ["N", 0.5097, 0.1313, 0.1512], ["O", 0.3403, 0.0164, 0.4555], ["N", 0.6932, 0.4337, 0.3137], ["Al", 0.6437, 0.3233, 0.6323], ["Si", 0.87, 0.209, 0.8693], ["O", 0.3574, 0.1859, 0.3121], ["O", 0.5421, 0.59, 0.3896], ["N", 0.9398, 0.4713, 0.2011], ["Al", 0.2121, 0.9647, 0.1638], ["Si", 0.3866, 0.4654, 0.2034], ["O", 0.5466, 0.9263, 0.067], ["N", 0.8711, 0.1676, 0.5095], ["Al", 0.23, 0.3753, 0.8187], ["O", 0.3901, 0.0642, 0.9591], ["Si", 0.5185, 0.6501, 0.2652], ["Si", 0.814, 0.1062, 0.6249], ["N", 0.2848, 0.2227, 0.8412], ["O", 0.1358, 0.7286, 0.9016], ["Si", 0.4086, 0.2243, 0.1892], ["N", 0.3662, 0.4122, 0.7558], ["Si", 0.5766, 0.0951, 0.5736], ["O", 0.7597, 0.9481, 0.9887], ["Al", 0.0707, 0.4882, 0.6148], ["O", 0.3307, 0.0567, 0.7073], ["Al", 0.0448, 0.0321, 0.9713], ["Al", 0.4854, 0.9824, 0.4285], ["O", 0.4603, 0.3477, 0.2153], ["N", 0.5435, 0.5686, 0.7066], ["O", 0.8515, 0.3283, 0.0695], ["O", 0.3583, 0.9644, 0.1605], ["N", 0.5091, 0.9568, 0.5845], ["N", 0.7466, 0.5672, 0.7673], ["N", 0.0869, 0.2673, 0.1957], ["Si", 0.451, 0.0253, 0.0814], ["Al", 0.6372, 0.8615, 0.9506], ["O", 0.7819, 0.7633, 0.9067], ["O", 0.2029, 0.4633, 0.5284], ["N", 0.5013, 0.5465, 0.1652], ["Al", 0.6282, 0.4395, 0.1692], ["Si", 0.7615, 0.6681, 0.1966], ["N", 0.9344, 0.7038, 0.7505], ["N", 0.3159, 0.239, 0.0813], ["N", 0.1651, 0.972, 0.8962], ["Si", 0.407, 0.5294, 0.684], ["Si", 0.7982, 0.7061, 0.7848], ["O", 0.0988, 0.058, 0.1062], ["Al", 0.5926, 0.6207, 0.0407], ["Al", 0.5243, 0.8471, 0.2034], ["Al", 0.2863, 0.7007, 0.3184], ["N", 0.7339, 0.1873, 0.9427], ["O", 0.5605, 0.113, 0.4291], ["O", 0.9571, 0.1074, 0.2866], ["N", 0.5422, 0.2075, 0.6504], ["Si", 0.3085, 0.5383, 0.4721], ["N", 0.1013, 0.483, 0.7749], ["N", 0.1794, 0.048, 0.2936], ["Al", 0.2688, 0.0637, 0.837], ["Si", 0.2486, 0.7177, 0.6057], ["O", 0.9575, 0.1419, 0.9483], ["Al", 0.6071, 0.0982, 0.2746], ["Si", 0.6607, 0.6314, 0.6527], ["O", 0.5909, 0.4058, 0.5216], ["N", 0.0283, 0.3489, 0.5691], ["O", 0.8428, 0.7586, 0.1354], ["Si", 0.9029, 0.3085, 0.5272], ["N", 0.8199, 0.6117, 0.3239], ["N", 0.6983, 0.7625, 0.685], ["N", 0.7041, 0.0296, 0.6008], ["O", 0.9927, 0.8882, 0.9839], ["N", 0.3247, 0.5143, 0.3298], ["O", 0.2026, 0.2052, 0.4597], ["O", 0.5657, 0.5184, 0.9419], ["N", 0.7323, 0.556, 0.1043], ["Al", 0.4301, 0.2646, 0.7525], ["Al", 0.8587, 0.8359, 0.0105], ["Al", 0.1461, 0.3364, 0.475], ["N", 0.7351, 0.1664, 0.2456], ["Si", 0.6243, 0.2885, 0.9261], ["N", 0.4169, 0.751, 0.2622], ["O", 0.5666, 0.7406, 0.9624], ["O", 0.1631, 0.6474, 0.2601], ["O", 0.275, 0.8456, 0.6216], ["N", 0.1158, 0.6804, 0.6409], ["N", 0.2551, 0.4565, 0.1434], ["O", 0.9501, 0.5738, 0.5588], ["Al", 0.6359, 0.9065, 0.674], ["Al", 0.3526, 0.9619, 0.6086], ["N", 0.2784, 0.6769, 0.4715], ["Si", 0.0181, 0.4197, 0.8817], ["Al", 0.7329, 0.0476, 0.8726], ["Si", 0.9793, 0.7035, 0.6126], ["Si", 0.0749, 0.126, 0.2267], ["Si", 0.3735, 0.2081, 0.9544], ["Si", 0.6334, 0.4955, 0.4305], ["Si", 0.2627, 0.1132, 0.381], ["O", 0.635, 0.3326, 0.0621], ["O", 0.6318, 0.9516, 0.8212]]}, "run_times": ["r²SCAN and HSE06 on the channel's crystal in our DFT code (4 atoms): 11 s on 16 vCPUs (Intel Xeon).", "melt, quench and vibrations of the glass with PET-MAD, 6 runs (125 atoms): 3,149 to 3,242 s each on 4 vCPUs (AMD EPYC).", "r²SCAN relaxation of the glass in our DFT code, 6 runs (125 atoms): 119 to 479 s each on 16 vCPUs (AMD EPYC).", "levels of the glass in our DFT code, once with HSE06 and twice with dielectric-dependent PBE0, 6 runs (125 atoms): 176 to 347 s each on 16 vCPUs (AMD EPYC, Intel Xeon).", "melt and quench of the insulator on the channel with PET-MAD, 10 runs (314 atoms): 801 to 1,731 s each on 16 vCPUs (AMD EPYC, Intel Xeon).", "r²SCAN relaxation of the stack in our DFT code, 10 runs (404 atoms): 348 to 858 s each on 16 vCPUs (AMD EPYC)."]}